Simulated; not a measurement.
{"formula": "LiGeTaO5", "space_group": "C2/c", "property": "orbital make-up of the electronic states", "method": {"name": "r²SCAN, with Löwdin's projections of the states", "program": "our DFT code", "known_error": "In our tests on 61 crystals, our DFT code and VASP agreed within 0.05 eV on a centre and 1 point on a share nine times in ten, but another choice of orbitals often changes a share by 10 to 60% of itself, and typically moves a centre by 0.1 eV, or by 0.3 for an early metal's d and 0.7 for a metal's p."}, "notes": ["Our DFT code projects the states on free atoms' orbitals, made orthogonal by Löwdin's method, and our own script averages over energy, so counts and shares are approximate.", "A shell's centre is the mean energy of the middle 80% of its filled states, over all its element's atoms, and its marks are the means around their 10% and 90% points. Its count includes its share of the bonds, so a formally empty shell has one too.", "What a shell has below the lowest energy that is counted, as in the 2s bands of N, O and F, is left out, so its count can be short.", "Energies are from the valence-band top, and states are counted down to −12 eV, or −17 for Ge 4s. A shell may have gaps between its marks, so its centre is a mean and needn't be a level. Weight in a distant band can pull a mark far out, and the centre too.", "The shares of the highest filled and the lowest empty state are means over any states that are degenerate with them. Those within 0.3 eV can differ, since a flatter band nearby can outweigh that state.", "The rest of the states lies in shells that aren't named, such as most elements' outer s, or in no orbital, as between the atoms. Most metals' empty p shells aren't projected on, so their neighbours' counts and shares take in part of that weight.", "These states are calculated without spin–orbit coupling, which would split Ta 5d.", "The remaining notes are on the crystal's structure and ground state.", "In a wide-gap oxide of Ti, V, Nb, Ta, Mo or W, the gap in r²SCAN is typically 0 to 15% below the measured edge of absorption, by our tests."], "structure": {"cell": {"a": 7.599, "b": 8.104, "c": 7.492, "beta": 119.58}, "sites": [["Li", "4e", 0, 0.3078, 0.25], ["Ge", "4e", 0, 0.6388, 0.25], ["Ta", "4a", 0, 0, 0], ["O", "4e", 0, 0.0675, 0.25], ["O", "8f", -0.0013, 0.2381, 0.558], ["O", "8f", 0.1985, 0.4962, 0.3489]], "relaxed_in": "r²SCAN", "starting_structure": "a measured one from the Crystallography Open Database"}, "values": {"filled_shells": {"Ge 4s": {"electrons_per_atom": 0.5, "centre_eV": -7.17, "lower_mark_eV": -7.6, "upper_mark_eV": -5.4}, "Ge 4p": {"electrons_per_atom": 0.9, "centre_eV": -4.02, "lower_mark_eV": -5.2, "upper_mark_eV": -1.7}, "Ta 5d": {"electrons_per_atom": 2.3, "centre_eV": -3.66, "lower_mark_eV": -5.7, "upper_mark_eV": -1.8}, "O 2p": {"electrons_per_atom": 5.0, "centre_eV": -2.25, "lower_mark_eV": -5.1, "upper_mark_eV": -0.6}}, "shares_within_0.3_eV_of_the_valence_band_top_percent": {"O 2p": 98, "Ta 5d": 1, "the rest": 1}, "shares_within_0.3_eV_of_the_conduction_band_bottom_percent": {"Ta 5d": 75, "O 2p": 15, "Ge 4s": 3, "Ge 4p": 2, "the rest": 5}, "shares_of_the_highest_filled_state_percent": {"O 2p": 98, "Ta 5d": 1, "the rest": 1}, "shares_of_the_lowest_empty_state_percent": {"Ta 5d": 82, "O 2p": 11, "Ge 4p": 3, "the rest": 3}}, "ground_state": {"method": "r²SCAN", "program": "our DFT code", "energy_above_hull_meV_per_atom": 8, "magnetic_order": "none"}, "run_times": {"this_property": ["Our DFT code, r²SCAN single point with density of states (16 atoms, 100 k-points, 1,089-point k-mesh for the density of states): 31 s on 16 vCPUs (AMD EPYC)."]}}